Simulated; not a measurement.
{"step": "H2* → 2 H*", "covered_by": "Cl*, 8 in the cell, or 7.8 a nm²", "face": "Ir(111)", "about": "Part of a network of reactions for the thermal atomic layer deposition of Ir on itself. The slab was cut from the crystal at rev-vdW-DF2's lattice (a = 3.859 Å), and is 11.1 Å thick, with its lowest 67% of atoms held. In rev-vdW-DF2's tests of this slab with Cl, CO and an adatom, a finer k-mesh than the energies' moved an energy of adsorption by up to 0.02 eV (1.0%), a wider cell (where the site was the same) by 0.05 eV (2.3%), and more held layers by 0.06 eV (2.9%), where the percentages are of those energies' mean size.", "method": "Plane-wave PAW DFT in our DFT code. rev-vdW-DF2 made the structures and vibrations, from starts that learned potentials proposed, and r²SCAN+rVV10, optB88-vdW and RPBE are single points on those structures. optB88-vdW is close kin to rev-vdW-DF2, so their agreement shows little. RPBE has no dispersion, so it binds large fragments too weakly, to the slab and to each other. A star marks what is adsorbed. Energies are electronic, with no zero-point energy unless they say so. PET-MAD ran with D3 dispersion. The slab is Ir96, with its lowest 64 atoms held, in a cell of 1.03 nm² by 27.5 Å, with a dipole correction. Its k-mesh is 2×2 shifted for structures and 3×3 shifted for energies, which are extrapolated from a Gaussian smearing of 0.2 eV. Each energy had a search for lower electronic states. rev-vdW-DF2's also tested for a magnet, and the other methods have spin only where it found one. In a bond or a structure the slab's atoms are marked (s) and the layer's (l), and z is from the slab's highest atom under the layer alone. Atoms count as bonded within 1.22 times the sum of their covalent radii plus 0.1 Å, and hollows of different stacking aren't told apart. Wavenumbers are with the slab held still, so by the reduced mass the stretch of a bond to one of its atoms is too low, by up to about half where that atom is much the lighter. The layer is held still too, so the stretch of a heavy atom's bond to one of its light atoms can be several times too low. The layer's copies are spectators, and whatever the equation names is added to them. Every structure has that same count, which stay whole on the slab but are arranged anew, and its energy is taken against the layer alone, as its own search arranged it, which needn't be the lowest way. What is added can squeeze the spectators into the rest of a small cell, which can cost more than on a wide face at this coverage. Only a metal atom that is added, bare or in a complex, may bond to spectators, and not if one of its ligands is their like. Any other bond to one counts as another species, and so as another step. Whether such a layer would form, or last at a process's temperature, isn't tested here. Each reactant and product is at its lowest found, in a cell of its own with the whole layer. But H2* was sought by landing the free molecule, so a lower form may lie behind a barrier. A path may pass through such a form, and the values still count from the given one.", "the_layer_alone_in_rev-vdW-DF2": {"copies_by_their_bonds": {"Cl to 1 Ir": 4, "Cl to 3 Ir": 4}}, "search": "The learned potential PET-MAD began 18 scans and 40 guesses with the bonds half made, tried tops in 64 further arrangements of the spectators, and refined the lowest. DFT tried 3 of its lowest paths, and a lower one may exist. Moves between sites, of the spectators too, are taken to be faster than the step.", "known_errors": ["Against 15 barriers of small molecules on Ru, Rh, Ir and NiAl, derived from measurements (three are those of functionals that match molecular beams, one of them RPBE), the mean absolute error was 0.41 eV (46% of the mean size) in rev-vdW-DF2, 0.50 (55%) in r²SCAN+rVV10, 0.35 (39%) in optB88-vdW and 0.16 (18%) in RPBE. On average rev-vdW-DF2 put the 7 from the gas 0.56 eV (77%) too low, the 5 splittings on the surface 0.29 eV (31%) too low and the 3 recombinations 0.28 eV (22%) too high. In rev-vdW-DF2, 29 differences between them of over 0.2 eV (0.87 on average) were 58% off, and 86% had the right sign. So rev-vdW-DF2 missed our pass mark (0.2 eV and 25%, with differences under 50% off and 85% right in sign). RPBE met it. Trends between faces are barely tested. No measured case had a halogen, a precursor or a large ligand, or was on Mo or a silicide.", "That check is of clean faces. Among spectators only two values were checked, water's binding among O on Ru and CO's barrier to burning among O on Rh (with 0.44 of a layer, against the measured 0.5), and the mean absolute error was 0.18 eV (20% of the mean size) in rev-vdW-DF2, 0.33 (37%) in r²SCAN+rVV10, 0.18 (21%) in optB88-vdW and 0.27 (30%) in RPBE. These are too few for a pass.", "A lower arrangement may exist. A fragment that is no step's reactant has seldom had such a start.", "Of 161 random states and tops on covered faces, a search twice as long from another seed found one lower by over 0.1 eV for 29 (18%), by 1.12 eV at most, and only a higher one for 25. It found one for 1 of the 2 that had none.", "In 14 random cases with no spin in the narrower cells, VASP's r²SCAN+rVV10 gave the saddles' heights over their two ends within 0.008 eV of this program's on average (1.0% of their mean size), and 0.04 eV at worst."], "outcome": "In DFT a rough band between a minimum of the reactants and one of the products showed no saddle above both, so the top is the highest minimum on it.", "top_above_the_reactants_eV": {"covered": {"rev-vdW-DF2": 0.15, "r²SCAN+rVV10": 0.16, "optB88-vdW": 0.18, "RPBE": 0.18, "range": "0.03 eV, 18% of their mean size (0.03 eV without RPBE)"}, "clean": {"rev-vdW-DF2": 0.06, "r²SCAN+rVV10": 0.0, "optB88-vdW": 0.07, "RPBE": 0.16}}, "top_above_the_free_molecule_eV": {"covered": {"rev-vdW-DF2": -0.06, "r²SCAN+rVV10": -0.2, "optB88-vdW": 0.03, "RPBE": 0.26, "range": "0.46 eV, 335% of their mean size (0.23 eV without RPBE)", "signs": "differ, but only by RPBE's"}, "clean": {"rev-vdW-DF2": 0.01, "r²SCAN+rVV10": -0.06, "optB88-vdW": 0.01, "RPBE": 0.18}}, "top_above_the_products_eV": {"covered": {"rev-vdW-DF2": 0.27, "r²SCAN+rVV10": 0.21, "optB88-vdW": 0.35, "RPBE": 0.29, "range": "0.14 eV, 50% of their mean size (0.14 eV without RPBE)"}, "clean": {"rev-vdW-DF2": 1.01, "r²SCAN+rVV10": 1.19, "optB88-vdW": 0.95, "RPBE": 0.93}}, "reaction_energy_eV": {"covered": {"rev-vdW-DF2": -0.12, "r²SCAN+rVV10": -0.05, "optB88-vdW": -0.17, "RPBE": -0.11, "range": "0.12 eV, 107% of their mean size (0.12 eV without RPBE)", "signs": "agree"}, "clean": {"rev-vdW-DF2": -0.96, "r²SCAN+rVV10": -1.18, "optB88-vdW": -0.88, "RPBE": -0.77}}, "rise_of_the_top_from_the_clean_face_eV": {"rev-vdW-DF2": -0.07, "r²SCAN+rVV10": -0.15, "optB88-vdW": 0.02, "RPBE": 0.08, "range": "0.23 eV, of values near zero (0.17 eV without RPBE)", "signs": "differ, but only by RPBE's"}, "entrance": {"about": "A rough estimate of what it costs to get through the layer. PET-MAD pressed the molecule through the layer onto the slab and lifted it off in several ways, and DFT relaxed only the highest point of the lowest one or two, with the height of its centre held and springs that keep its bonds from stretching far, which can raise it. A point whose layer then moved by over 0.8 Å is passed over, so the easiest way in may be lower. It lay 2.5 Å from the slab. That is no saddle, it includes any rearranging of the layer, and the factor has no entropy. The layer moved by up to 0.3 Å in that relaxation, so a point further in may lie higher.", "above_the_free_molecule_eV": {"rev-vdW-DF2": 0.23, "r²SCAN+rVV10": 0.21, "optB88-vdW": 0.19, "RPBE": 0.48, "range": "0.29 eV, 105% of their mean size (0.04 eV without RPBE)", "signs": "agree"}, "°C": [200, 300, 400], "log10_Boltzmann_factor": {"rev-vdW-DF2": [-2.5, -2.0, -1.7], "r²SCAN+rVV10": [-2.2, -1.8, -1.6], "optB88-vdW": [-2.0, -1.7, -1.4], "RPBE": [-5.1, -4.2, -3.6], "range": [3.1, 2.5, 2.2], "range_without_RPBE": [0.5, 0.3, 0.3]}}, "rates": {"about": "By transition-state theory, at kT/h over the highest in free energy of the top and the two sides, with no tunnelling, diffusion or count of equivalent paths. Where two fragments meet, a constant is per site, and is to be multiplied by both coverages. The adsorbate's atoms vibrate harmonically on a rigid slab, with imaginary modes and those under 50 cm⁻¹ raised to that, which understates the entropy of what is loosely bound. They leave out the layer's own vibrations and the entropy of its arrangements.", "°C": [200, 300, 400], "forward": {"rev-vdW-DF2_zero_point_change_to_the_top_eV": -0.03, "rev-vdW-DF2_prefactor_over_the_top_at_300_°C_per_s": "1.2e+13", "log10_rate_constant_per_s": {"rev-vdW-DF2": [11.7, 12.1, 12.3], "r²SCAN+rVV10": [11.6, 11.9, 12.2], "optB88-vdW": [11.4, 11.8, 12.0], "RPBE": [11.4, 11.8, 12.0], "range": [0.3, 0.3, 0.3], "range_without_RPBE": [0.3, 0.3, 0.3]}}, "backward": {"rev-vdW-DF2_zero_point_change_to_the_top_eV": -0.04, "rev-vdW-DF2_prefactor_over_the_top_at_300_°C_per_s": "1.4e+13", "log10_rate_constant_per_s": {"rev-vdW-DF2": [10.6, 11.1, 11.5], "r²SCAN+rVV10": [11.2, 11.6, 11.9], "optB88-vdW": [9.7, 10.4, 10.9], "RPBE": [10.4, 10.9, 11.3], "range": [1.5, 1.2, 1.0], "range_without_RPBE": [1.5, 1.2, 1.0]}}, "from_the_gas": {"about": "Of an ideal gas that is trapped at every collision, and then either leaves or takes this step, on 15 sites a nm². It assumes a free way to where the path begins, which may be a ready hole in the layer, so the real chance may be orders of magnitude lower, as by the entrance's factor.", "collisions_per_site_and_s_at_10_Pa": [57000.0, 52000.0, 48000.0], "log10_chance_per_collision_if_the_way_in_is_free": {"rev-vdW-DF2": [-1.8, -1.7, -1.6], "r²SCAN+rVV10": [-0.4, -0.6, -0.7], "optB88-vdW": [-2.7, -2.5, -2.3], "RPBE": [-5.1, -4.5, -4.0], "range": [4.7, 3.9, 3.3], "range_without_RPBE": [2.3, 1.9, 1.6]}}}, "in_rev-vdW-DF2": {"apart": {"H2*": "H to 1 Ir (×2)", "H*": "H to 1 Ir"}, "along_the_path": {"before": {"eV_against_the_top_on_the_structures_mesh": -0.16, "parting_H1–H2_Å": 0.94, "bonded": "H to 1 Ir (×2)"}, "top": {"eV_against_the_top_on_the_structures_mesh": 0.0, "parting_H1–H2_Å": 1.76, "bonded": "H to 1 Ir; H to 2 Ir"}, "after": {"eV_against_the_top_on_the_structures_mesh": 0.0, "parting_H1–H2_Å": 1.76, "bonded": "H to 1 Ir; H to 2 Ir"}}, "at_the_top": {"bonds_to_the_slab_Å": {"H1–Ir(s)": [1.59], "H2–Ir(s)": [1.71, 1.88]}, "bader_charge_e": -0.02, "bader_charges_e": {"H1": 0.0, "H2": -0.03}, "work_function_eV": {"the_layer_alone": 6.01, "with_it": 6.08}, "wavenumbers_cm-1": "344 498 609 750 1515 2155", "to_the_nearest_spectators_Å": ["H2–Cl(l) 2.41", "H1–Cl(l) 2.60", "H2–Cl(l) 2.73"], "structure_Å": "H1 0.00 0.00 1.55; H2 0.19 1.66 0.99; Ir(s) 0.01 0.29 -0.02; Ir(s) 1.37 2.71 -0.04; Cl(l) -1.46 2.75 2.38; Cl(l) 1.45 -2.01 2.34; Cl(l) 2.77 1.88 1.83"}}, "notes": ["H2* is bound differently on the clean face (no bond to the slab), so the two faces' values are of unlike states.", "On the clean face, the saddle's mode hardly changes the reacting H–H distance, so it's mainly another motion, such as a turn, a slide or an approach to the slab.", "The two faces' tops are bound in unlike ways, so their difference includes a change of path."], "doubts": ["Some of these results are doubtful; see the notes after them."], "notes_on_the_results": {"doubts": ["The clean face's top has a second imaginary mode, of 129i cm⁻¹, so a lower structure may lie near."]}, "run_times": ["a search for a fragment's layers with the learned potential PET-MAD (112 atoms): 2,053 s on 16 vCPUs (AMD EPYC).", "anneals by molecular dynamics, and relaxations with a learned potential, and not DFT (104 atoms): 101 s on one shared H100.", "relaxations with a learned potential, and not DFT (104 atoms): 1 s on one shared H100.", "rev-vdW-DF2 relaxation of a slab in our DFT code, 5 runs (104 atoms): 65 to 129 s each on 16 vCPUs (AMD EPYC).", "rev-vdW-DF2 single point on a slab in our DFT code, with a search for lower electronic states, 3 runs (104 to 106 atoms): 75 to 768 s each on 16 vCPUs (AMD EPYC).", "a search for a fragment's poses with the learned potential PET-MAD (98 atoms): 132 s on 16 vCPUs (AMD EPYC).", "a search for a step's saddles with the learned potential PET-MAD, 2 runs (98 to 106 atoms): 1,114 to 1,627 s each on 16 vCPUs (AMD EPYC, Intel Xeon).", "a search for a fragment's poses among spectators with the learned potential PET-MAD (106 atoms): 748 s on 16 vCPUs (Intel Xeon).", "rev-vdW-DF2 search for a saddle and its ends in our DFT code, with the learned potential PET-MAD choosing the steps (106 atoms): 3,137 s on 16 vCPUs (AMD EPYC).", "r²SCAN+rVV10 single point on a slab in our DFT code, with a search for lower electronic states, 2 runs (104 to 106 atoms): 235 to 242 s each on 16 vCPUs (AMD EPYC).", "optB88-vdW single point on a slab in our DFT code, with a search for lower electronic states, 2 runs (104 to 106 atoms): 56 to 74 s each on 16 vCPUs (AMD EPYC).", "RPBE single point on a slab in our DFT code, with a search for lower electronic states, 2 runs (104 to 106 atoms): 60 to 111 s each on 16 vCPUs (AMD EPYC, Intel Xeon).", "rev-vdW-DF2 force constants of an adsorbate by finite differences in our DFT code (106 atoms): 319 s on 16 vCPUs (AMD EPYC)."]}